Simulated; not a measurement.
{"formula": "LaRhSi2", "space_group": "Cmcm", "property": "phonon spectrum", "method": {"name": "harmonic phonons by finite displacements in r²SCAN", "program": "The DFT code for the forces and phonopy 4.13 for the interpolation, with our own scripts for the force constants and sums", "known_error": "In our tests on crystals that r²SCAN makes metals without moments, the entropy at 298 K was typically 2% from the measured one and at worst 13% too low (13 crystals), the highest optical frequency at Γ, without any longitudinal shift, typically 4% and at worst 14% (14), and the zone's boundary wasn't tested."}, "notes": ["The force constants are from frozen waves at 13 distinct wavevectors, on a superlattice that is at least 12 Å across.", "The electrons are smeared by 0.15 eV, which weakens any anomaly that comes from the Fermi surface.", "The sums over the modes are given whether or not the crystal survives to each temperature, and leave out anharmonicity, thermal expansion and the electrons' part.", "The k-points can move a metal's low modes far: in our tests a denser mesh raised one by half in one metal, and made a large imaginary one real in another.", "An instability that the Fermi surface causes between the calculated wavevectors could be missed, as could a weak one to a uniform strain.", "The Debye temperature is that of a Debye spectrum with the same mean frequency, and can lie far from the usual one, which rests on the sound waves.", "The dispersion's lines are in the reciprocal axes of the conventional cell, and run from Γ up to the wave that doubles the primitive cell. A point with * is interpolated, which is least sure for the lowest branches, and can make a real mode imaginary.", "Wavevectors q are in the reciprocal axes of the conventional cell. After ≡ comes the shortest equivalent one."], "values": {"has_imaginary_modes": false, "highest_frequency_cm-1": 361, "optical_frequencies_at_gamma_cm-1": [75, 86, 101, 102, 109, 111, 119, 136, 182, 190, 197, 209, 260, 282, 284, 286, 288, 298, 312, 326, 361], "frequencies_at_zone_boundary_cm-1": {"q = (1, 0, 0) ≡ (0, 1, 0)": [51, 56, 61, 64, 82, 85, 98, 104, 121, 125, 137, 149, 188, 203, 211, 259, 282, 288, 288, 302, 303, 305, 326, 355], "q = (0, 0, 1/2)": [63, 63, 105, 105, 109, 109, 118, 118, 122, 122, 172, 172, 194, 194, 257, 257, 277, 277, 282, 282, 314, 314, 325, 325], "q = (1, 0, 1/2) ≡ (0, 1, 1/2)": [64, 64, 104, 104, 108, 108, 118, 118, 125, 125, 180, 180, 197, 197, 253, 253, 277, 277, 283, 283, 312, 312, 325, 325], "q = (1/2, 1/2, 1/2)": [66, 66, 102, 102, 107, 107, 121, 121, 124, 124, 172, 172, 193, 193, 242, 242, 248, 248, 291, 291, 300, 300, 323, 323], "q = (1/2, 1/2, 0)": [72, 75, 97, 106, 108, 114, 114, 117, 118, 125, 164, 167, 181, 192, 208, 262, 263, 291, 293, 301, 306, 318, 319, 345]}, "dispersion_cm-1": {"(ζ, 0, 0)": {"ζ = 0": [0, 0, 0, 75, 86, 101, 102, 109, 111, 119, 136, 182, 190, 197, 209, 260, 281, 284, 286, 288, 298, 312, 326, 361], "ζ = 1/4*": [53, 53, 77, 88, 105, 107, 110, 120, 124, 126, 129, 175, 185, 196, 208, 257, 272, 288, 291, 292, 304, 312, 327, 353], "ζ = 1/2": [70, 76, 95, 107, 108, 113, 115, 116, 119, 127, 163, 167, 181, 192, 207, 260, 264, 291, 293, 302, 306, 318, 319, 345], "ζ = 3/4*": [69, 69, 74, 77, 90, 114, 114, 120, 125, 128, 132, 154, 184, 196, 209, 257, 276, 289, 289, 302, 305, 307, 327, 350], "ζ = 1": [51, 56, 61, 64, 82, 85, 98, 104, 121, 125, 137, 149, 188, 203, 211, 259, 282, 288, 288, 302, 303, 305, 326, 355]}, "(0, ζ, 0)": {"ζ = 0": [0, 0, 0, 75, 86, 101, 102, 109, 111, 119, 136, 182, 190, 197, 209, 260, 281, 284, 286, 288, 298, 312, 326, 361], "ζ = 1/4*": [15, 15, 29, 75, 83, 96, 97, 113, 115, 118, 136, 178, 189, 198, 209, 260, 283, 284, 286, 288, 299, 312, 326, 360], "ζ = 1/2": [30, 30, 56, 73, 78, 89, 90, 116, 117, 120, 136, 168, 189, 200, 210, 260, 282, 287, 288, 290, 300, 312, 326, 358], "ζ = 3/4*": [43, 45, 69, 70, 81, 83, 87, 112, 120, 124, 137, 155, 189, 202, 211, 259, 282, 288, 288, 297, 302, 309, 326, 356], "ζ = 1": [51, 56, 61, 64, 82, 85, 98, 104, 121, 125, 137, 149, 188, 203, 211, 259, 282, 288, 288, 302, 303, 305, 326, 355]}, "(0, 0, ζ)": {"ζ = 0": [0, 0, 0, 75, 86, 101, 102, 109, 111, 119, 136, 182, 190, 197, 209, 260, 281, 284, 286, 288, 298, 312, 326, 361], "ζ = 1/8*": [24, 32, 50, 75, 93, 102, 103, 105, 108, 126, 136, 180, 188, 199, 208, 260, 280, 282, 284, 289, 302, 311, 327, 361], "ζ = 1/4*": [42, 62, 74, 92, 99, 100, 110, 111, 122, 126, 136, 173, 187, 204, 209, 261, 276, 277, 288, 289, 306, 307, 327, 357], "ζ = 3/8*": [54, 70, 87, 104, 105, 114, 116, 116, 120, 126, 157, 172, 189, 200, 233, 267, 270, 278, 285, 287, 308, 310, 322, 344], "ζ = 1/2": [63, 63, 105, 105, 109, 109, 118, 118, 122, 122, 172, 172, 194, 194, 257, 257, 277, 277, 282, 282, 314, 314, 325, 325]}}, "density_of_states": {"bin_width_cm-1": 20, "percent_of_modes": [0, 0, 2, 7, 6, 17, 11, 2, 5, 6, 5, 1, 6, 5, 10, 10, 4, 3, 0]}, "mean_frequency_cm-1": 191, "mean_frequency_by_element_cm-1": {"La": 112, "Rh": 148, "Si": 252}, "debye_temperature_of_the_mean_frequency_K": 366, "widest_gap_cm-1": 0, "zero_point_energy_meV_per_atom": 35.5, "vibrational_free_energy_meV_per_atom": {"50 K": 35, "100 K": 32, "200 K": 14, "298 K": -13, "600 K": -140, "1000 K": -367}, "vibrational_entropy_J_per_K_mol_atoms": {"50 K": 3.0, "100 K": 10.1, "200 K": 22.5, "298 K": 31.3, "600 K": 48.0, "1000 K": 60.5}, "isochoric_heat_capacity_J_per_K_mol_atoms": {"50 K": 6.5, "100 K": 14.2, "200 K": 20.9, "298 K": 23.0, "600 K": 24.4, "1000 K": 24.8}, "isochoric_specific_heat_at_298_K_J_per_g_K": 0.308, "mean_on_site_force_constant_N_per_m": {"La": 113, "Rh": 168, "Si": 113}, "rms_displacement_along_one_axis_at_298_K_Å": {"La": 0.075, "Rh": 0.083, "Si": 0.091}, "rms_displacement_along_one_axis_at_0_K_Å": {"La": 0.034, "Rh": 0.038, "Si": 0.053}, "rms_displacement_by_axis_at_298_K_Å": {"La": {"a": 0.076, "b": 0.074, "c": 0.076}, "Rh": {"a": 0.086, "b": 0.079, "c": 0.083}, "Si": {"a": 0.102, "b": 0.079, "c": 0.09}}}, "structure": {"cell": {"a": 4.339, "b": 16.95, "c": 4.205}, "sites": [["La", "4c", 0, 0.1058, 0.25], ["Rh", "4c", 0, 0.3192, 0.25], ["Si", "4c", 0, 0.4598, 0.25], ["Si", "4c", 0, 0.7505, 0.25]], "relaxed_in": "r²SCAN", "starting_structure": "a calculated one from the Open Quantum Materials Database"}, "ground_state": {"method": "r²SCAN", "program": "dft", "energy_above_hull_meV_per_atom": 5, "magnetic_order": "none"}, "notes_on_the_results": {"notes": ["The zone's boundary is listed only where a wave doubles the cell. The softest mode there has 52% of its kinetic energy on Rh, 34% on La and 14% on Si, and moves the atoms mostly along c.", "The spectrum has no gap wider than 6 cm⁻¹."]}, "run_times": {"this_property": ["r²SCAN single point (8 atoms, 576 k-points): 60 s on 4 vCPUs (Intel Xeon).", "r²SCAN single point, 73 runs: from 11 s (8 atoms, 576 k-points) to 3.7 min (64 atoms, 72 k-points) on 16 vCPUs, summing to 98 min.", "phonopy, phonon spectrum and thermal properties from given force constants (8 atoms): 2 s on 4 vCPUs (Intel Xeon).", "phonopy, phonon density of states from given force constants (8 atoms): 2 s on 4 vCPUs (Intel Xeon).", "phonopy, phonon dispersion from given force constants (8 atoms): 2 s on 4 vCPUs (Intel Xeon).", "Together these used 26 vCPU-hours."]}}